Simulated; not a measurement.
{"material": "amorphous SiO₂/largely crystalline HfO₂ with an oxide layer of 75% Ho and 25% Nb", "family": "dipole layers between amorphous silica and largely crystalline hafnia", "design": {"dopant": "Nb", "codopant": "Ho", "share": 75}, "added_cations_1e14_per_cm2": {"Ho": 5.44, "Nb": 1.81}, "method": "Learned potentials made this structure. NEP89 quenched the two films, and PET-MAD relaxed them, and then, with every mass set to 25 u, melted the middle of the stack at 5000 K, held it at 3200 K for 4.5 ps, cooled it to 1400 K in 9 ps and then to 100 K, and relaxed it. r²SCAN in our DFT code at 500 eV (PAW, Γ point, dipole correction) then relaxed it for up to 12 steps, towards 0.12 eV/Å. Atoms tagged 0 stayed where the potentials put them, and those tagged 2 moved as one body. The undoped stacks' and crystalline oxides' values were calculated beforehand in our DFT code, with the same PAW files. A threshold shift is the vacuum step of a blank, which is the same stack with a layer of HfO₂, less this stack's. The learned potential is poor for open 4f shells, so it melted Y in place of Ho, and only the DFT relaxation tells the two apart. There Ho is trivalent, with its 4f electrons held in the core, so their levels are left out of the gap.", "check_against_measurements": "This method missed its check: for six elements, differences between mean shifts were 0.32 V off, where 0.25 was allowed and predicting no change gives 0.44. That supports a large change's direction, and not its size. The other quantities are unchecked. No measured shift was compared for Ho. No measured shift was compared for Nb.", "limits": "There is no silicon channel, gate metal or fixed charge, and the layer was put at the interface by hand. The potentials have no explicit long-range electrostatics. PET-MAD's energies favour large dipoles more than r²SCAN's do, so it probably exaggerates differences between layers. The slab's free faces can set its gap. The melt's height is fixed by an assumed volume for each oxide, which the added thickness mostly repeats.", "note": "This is one small glass. Its step scatters from glass to glass by 0.6 to 1.2 V, depending on the layer, so only the mean of many is a prediction. A state's shares are as our DFT code divides it among the atoms, and another division would give other shares.", "caution": "Some of these results are doubtful; see the notes after them.", "zero_of_the_shifts": "The blank only adds HfO₂ to HfO₂, which should shift nothing, yet its vacuum step lies 0.26 ± 0.05 V from that of the stack with no layer, for an unknown cause. So the zero of these shifts is unsure by about that much, and those from the blank were mostly more negative than the measured ones.", "threshold_shift_of_all_cells_V": {"mean": -0.393, "standard_error": 0.077, "cells": 127, "mean_from_the_stack_with_no_layer": -0.137}, "r2SCAN": {"vacuum_step_hafnia_less_silica_eV": -0.147, "slab_gap_eV": 3.178, "highest_filled_state_shares": {"O": 0.95, "Si": 0.0, "Hf": 0.05, "Ho": 0.0, "Nb": 0.0}, "lowest_empty_state_shares": {"O": 0.32, "Si": 0.0, "Hf": 0.04, "Ho": 0.01, "Nb": 0.63}, "threshold_shift_V": -0.955, "largest_force_left_eV_per_angstrom": 0.044, "dopants": {"Ho": {"effective_coordination_number": 4.72, "oxygen_bond_angstrom": 2.22, "share_of_its_oxygens_on_Si": 0.38, "share_of_its_oxygens_on_Hf": 0.73}, "Nb": {"effective_coordination_number": 5.15, "oxygen_bond_angstrom": 1.971, "share_of_its_oxygens_on_Si": 0.0, "share_of_its_oxygens_on_Hf": 0.9}}, "Si_O_Si_bridges": 41, "oxygens_on_one_Si": 14, "O_O_bonds": 0}, "structure_from_the_learned_potentials": {"cell_angstrom": [10.5, 10.5, 29.0], "elements": "O Si O Si O O Si Si O Si O Si O O O O Si O O O O Si Si O O O Si O O O O O Si O O O O Si O O O O Si O O Si Si Si O O O Si O O Si O O O O O O Si Si O O O O O Si Si Si Si O O O O O Hf O Hf O Hf O O O O Hf O O O Hf O O O Hf Hf O O O O O Hf O O O Hf O O O O O Hf Hf Hf Hf Hf Hf O O Hf O O O O Hf Hf O Hf O O Hf O Hf O O O O Hf Hf Hf O O O O O O Ho Ho O O O O O O Nb Ho Ho O Ho O O Ho O O Nb O", "tags": "1100011110000011101010000110011010101000100101000000110010011111111111001212111211112212122112111112212212221221121221222122121222221111221212111111111111111111111111", "positions_angstrom": [[5.326, 0.79, 11.372], [4.276, 4.677, 11.161], [5.775, 4.204, 5.402], [0.482, 7.724, 6.045], [7.397, 4.171, 7.412], [3.226, 4.185, 9.92], [5.752, 0.922, 9.793], [4.423, 9.99, 11.86], [9.684, 3.618, 10.444], [7.151, 4.893, 5.965], [1.87, 5.605, 8.281], [2.647, 4.184, 8.291], [4.549, 8.046, 6.303], [10.038, 4.964, 7.277], [6.587, 2.289, 9.419], [7.585, 5.2, 9.764], [6.432, 6.329, 9.597], [0.224, 9.252, 5.501], [7.308, 7.747, 9.771], [6.677, 8.81, 7.416], [5.206, 3.552, 11.766], [1.114, 0.074, 5.954], [10.056, 5.0, 5.646], [2.691, 8.866, 8.206], [0.391, 0.531, 7.322], [8.912, 1.992, 12.316], [3.15, 1.488, 15.244], [0.072, 7.45, 7.621], [1.223, 1.496, 5.172], [10.131, 6.007, 9.769], [0.812, 1.702, 11.718], [8.544, 4.627, 5.141], [3.26, 9.884, 9.347], [0.797, 4.043, 5.165], [3.396, 10.463, 15.564], [3.434, 2.932, 5.457], [6.848, 10.257, 9.582], [5.918, 7.465, 6.934], [4.088, 4.281, 7.556], [10.306, 6.548, 5.163], [2.981, 0.076, 12.391], [8.363, 1.619, 7.507], [0.286, 5.98, 8.301], [4.104, 2.093, 14.102], [2.669, 10.062, 6.007], [9.008, 5.101, 10.548], [9.507, 0.617, 8.129], [7.537, 9.067, 8.762], [5.611, 6.534, 8.227], [2.092, 7.518, 5.993], [8.942, 9.605, 8.234], [4.738, 3.371, 6.359], [3.44, 5.4, 12.45], [1.545, 1.819, 14.915], [7.131, 2.637, 7.896], [1.788, 3.089, 7.419], [0.165, 7.948, 14.162], [5.706, 2.26, 7.13], [6.842, 6.506, 5.997], [5.763, 5.599, 13.764], [4.044, 9.084, 10.535], [9.826, 2.095, 10.983], [4.138, 5.748, 13.914], [5.262, 9.057, 12.842], [5.3, 6.014, 10.727], [1.923, 0.034, 10.012], [0.517, 9.672, 12.177], [4.364, 0.549, 8.941], [1.573, 0.23, 11.586], [9.944, 9.136, 13.305], [1.808, 2.898, 5.781], [3.081, 8.616, 6.641], [0.04, 8.558, 19.385], [1.981, 9.006, 23.855], [2.69, 2.616, 19.368], [5.481, 9.004, 23.851], [5.606, 10.479, 20.084], [0.304, 6.57, 19.689], [5.193, 7.627, 19.56], [3.732, 2.607, 23.417], [1.872, 5.301, 20.214], [10.165, 1.926, 13.984], [8.802, 2.961, 19.71], [0.338, 0.321, 18.18], [3.734, 4.076, 22.026], [7.233, 4.075, 22.035], [7.068, 6.449, 19.544], [1.99, 6.563, 23.799], [5.44, 2.35, 19.039], [0.231, 4.079, 22.038], [7.23, 2.602, 23.421], [3.576, 5.507, 17.791], [2.168, 0.136, 20.23], [8.98, 6.562, 23.806], [3.665, 6.215, 19.721], [7.035, 5.794, 15.644], [8.636, 8.542, 12.619], [6.351, 9.853, 16.981], [4.41, 8.166, 17.104], [1.985, 3.755, 23.847], [7.235, 1.35, 21.835], [1.797, 9.482, 18.546], [3.739, 6.604, 21.841], [0.224, 1.353, 21.84], [3.752, 10.387, 18.36], [5.484, 5.193, 22.323], [0.229, 9.325, 22.041], [7.234, 6.603, 21.844], [8.075, 0.905, 17.88], [3.73, 9.324, 22.034], [8.979, 3.754, 23.855], [9.06, 9.659, 18.601], [7.42, 1.684, 19.69], [3.732, 7.855, 23.428], [8.065, 0.334, 15.848], [0.231, 7.858, 23.434], [8.981, 5.194, 22.331], [1.565, 8.293, 16.796], [5.482, 1.31, 23.787], [7.231, 7.855, 23.431], [3.73, 1.349, 21.835], [3.284, 2.582, 16.509], [7.233, 9.322, 22.036], [5.483, 6.56, 23.8], [1.607, 3.817, 15.871], [0.23, 2.606, 23.425], [0.651, 3.457, 17.445], [5.482, 10.438, 22.318], [0.233, 6.605, 21.849], [8.979, 9.006, 23.859], [1.98, 10.442, 22.324], [5.479, 3.752, 23.848], [2.986, 6.861, 16.352], [5.495, 5.222, 20.162], [10.154, 6.365, 17.856], [8.929, 5.827, 20.165], [1.979, 1.314, 23.792], [8.98, 10.442, 22.324], [10.267, 7.431, 16.251], [1.984, 5.195, 22.325], [6.734, 7.657, 14.896], [8.977, 1.311, 23.798], [8.774, 0.208, 20.254], [0.321, 3.846, 14.184], [9.081, 9.067, 16.597], [3.546, 4.921, 15.208], [10.368, 5.818, 13.575], [5.13, 9.282, 15.145], [6.7, 5.774, 17.62], [2.355, 7.668, 19.319], [6.324, 3.858, 15.623], [8.823, 2.106, 15.333], [7.434, 8.404, 18.955], [6.562, 0.569, 14.625], [3.821, 1.298, 19.746], [6.838, 7.466, 12.727], [4.957, 3.787, 17.33], [1.23, 5.924, 15.636], [6.019, 2.621, 13.637], [8.799, 5.625, 12.054], [9.723, 1.141, 9.678], [0.336, 2.293, 19.238], [3.786, 7.264, 14.508], [8.956, 6.014, 15.217], [5.453, 9.186, 18.464], [9.627, 10.405, 14.294]]}, "structure_after_r2SCAN": {"cell_angstrom": [10.5, 10.5, 29.0], "elements": "O Si O Si O O Si Si O Si O Si O O O O Si O O O O Si Si O O O Si O O O O O Si O O O O Si O O O O Si O O Si Si Si O O O Si O O Si O O O O O O Si Si O O O O O Si Si Si Si O O O O O Hf O Hf O Hf O O O O Hf O O O Hf O O O Hf Hf O O O O O Hf O O O Hf O O O O O Hf Hf Hf Hf Hf Hf O O Hf O O O O Hf Hf O Hf O O Hf O Hf O O O O Hf Hf Hf O O O O O O Ho Ho O O O O O O Nb Ho Ho O Ho O O Ho O O Nb O", "tags": "1100011110000011101010000110011010101000100101000000110010011111111111001212111211112212122112111112212212221221121221222122121222221111221212111111111111111111111111", "positions_angstrom": [[5.277, 0.781, 11.335], [4.257, 4.651, 11.094], [5.775, 4.204, 5.402], [0.482, 7.724, 6.045], [7.397, 4.171, 7.412], [3.195, 4.14, 9.885], [5.744, 0.924, 9.772], [4.371, 9.97, 11.795], [9.687, 3.64, 10.392], [7.151, 4.893, 5.965], [1.87, 5.605, 8.281], [2.647, 4.184, 8.291], [4.549, 8.046, 6.303], [10.038, 4.964, 7.277], [6.594, 2.286, 9.412], [7.575, 5.186, 9.683], [6.432, 6.323, 9.582], [0.224, 9.252, 5.501], [7.302, 7.739, 9.754], [6.677, 8.81, 7.416], [5.199, 3.525, 11.658], [1.114, 0.074, 5.954], [10.056, 5.0, 5.646], [2.691, 8.866, 8.206], [0.391, 0.531, 7.322], [8.847, 1.999, 12.214], [3.059, 1.473, 15.066], [0.072, 7.45, 7.621], [1.223, 1.496, 5.172], [10.118, 6.022, 9.759], [0.785, 1.72, 11.673], [8.544, 4.627, 5.141], [3.255, 9.93, 9.294], [0.797, 4.043, 5.165], [3.31, 10.447, 15.364], [3.434, 2.932, 5.457], [6.84, 10.258, 9.572], [5.918, 7.465, 6.934], [4.088, 4.281, 7.556], [10.306, 6.548, 5.163], [2.916, 0.02, 12.318], [8.363, 1.619, 7.507], [0.286, 5.98, 8.301], [3.971, 2.088, 13.898], [2.669, 10.062, 6.007], [8.975, 5.105, 10.496], [9.507, 0.617, 8.129], [7.537, 9.067, 8.762], [5.611, 6.534, 8.227], [2.092, 7.518, 5.993], [8.942, 9.605, 8.234], [4.738, 3.371, 6.359], [3.368, 5.373, 12.314], [1.442, 1.779, 14.797], [7.131, 2.637, 7.896], [1.788, 3.089, 7.419], [0.038, 7.909, 13.907], [5.706, 2.26, 7.13], [6.842, 6.506, 5.997], [5.673, 5.624, 13.603], [4.019, 9.093, 10.454], [9.811, 2.115, 10.937], [4.054, 5.756, 13.764], [5.212, 9.0, 12.726], [5.297, 5.996, 10.696], [1.932, 0.124, 9.925], [0.435, 9.67, 11.973], [4.379, 0.568, 8.879], [1.53, 0.243, 11.494], [9.844, 9.14, 13.088], [1.808, 2.898, 5.781], [3.081, 8.616, 6.641], [-0.121, 8.538, 19.124], [1.779, 8.99, 23.562], [2.518, 2.622, 19.12], [5.279, 8.988, 23.558], [5.413, 10.461, 19.812], [0.112, 6.542, 19.405], [5.024, 7.615, 19.35], [3.53, 2.591, 23.124], [1.679, 5.293, 19.931], [10.067, 1.911, 13.897], [8.67, 2.926, 19.415], [0.144, 0.287, 17.883], [3.532, 4.06, 21.734], [7.032, 4.059, 21.742], [6.882, 6.429, 19.296], [1.788, 6.547, 23.507], [5.279, 2.328, 18.779], [0.029, 4.063, 21.746], [7.029, 2.586, 23.129], [3.378, 5.449, 17.544], [1.944, 0.154, 19.929], [8.779, 6.546, 23.514], [3.47, 6.198, 19.45], [6.932, 5.733, 15.424], [8.503, 8.632, 12.405], [6.182, 9.822, 16.767], [4.245, 8.135, 16.888], [1.783, 3.739, 23.554], [7.033, 1.334, 21.543], [1.618, 9.475, 18.252], [3.538, 6.588, 21.548], [0.022, 1.337, 21.548], [3.571, 10.363, 18.106], [5.282, 5.178, 22.03], [0.027, 9.309, 21.749], [7.032, 6.587, 21.552], [7.899, 0.859, 17.623], [3.528, 9.308, 21.742], [8.777, 3.738, 23.562], [8.883, 9.615, 18.356], [7.27, 1.681, 19.409], [3.531, 7.84, 23.135], [7.911, 0.282, 15.624], [0.029, 7.842, 23.142], [8.779, 5.179, 22.038], [1.39, 8.31, 16.496], [5.281, 1.295, 23.494], [7.03, 7.839, 23.138], [3.528, 1.334, 21.543], [3.221, 2.569, 16.326], [7.032, 9.306, 21.744], [5.281, 6.544, 23.508], [1.531, 3.794, 15.735], [0.028, 2.591, 23.132], [0.542, 3.406, 17.267], [5.28, 10.422, 22.025], [0.032, 6.589, 21.557], [8.777, 8.99, 23.566], [1.778, 10.426, 22.031], [5.277, 3.736, 23.555], [2.825, 6.855, 16.145], [5.294, 5.187, 19.859], [9.96, 6.348, 17.576], [8.738, 5.805, 19.883], [1.778, 1.299, 23.499], [8.778, 10.426, 22.032], [10.109, 7.43, 15.992], [1.782, 5.179, 22.032], [6.644, 7.634, 14.751], [8.776, 1.296, 23.505], [8.599, 0.194, 19.977], [0.244, 3.813, 14.05], [8.903, 9.02, 16.356], [3.472, 4.928, 15.044], [10.328, 5.762, 13.417], [4.997, 9.214, 14.977], [6.509, 5.722, 17.374], [2.182, 7.628, 18.948], [6.19, 3.808, 15.402], [8.648, 2.073, 15.159], [7.259, 8.359, 18.701], [6.397, 0.505, 14.417], [3.644, 1.301, 19.458], [6.789, 7.457, 12.616], [4.857, 3.827, 17.137], [1.101, 5.901, 15.42], [5.917, 2.542, 13.514], [8.697, 5.642, 11.978], [9.728, 1.149, 9.651], [0.186, 2.185, 19.034], [3.661, 7.271, 14.314], [8.841, 5.981, 14.95], [5.275, 9.165, 18.249], [9.555, 10.382, 14.117]]}, "notes_on_the_results": {"known_limit": "Where our DFT code holds a lanthanide's 4f shell in the core, it uses pslibrary's PAW files with an added f projector. That projector was set by agreement with VASP, so a repeat in VASP isn't wholly independent. "}, "run_times": ["melt and quench of 2 cells with the learned potential PET-MAD, 64 runs (166 atoms): 2,017 to 4,886 s each on 4 vCPUs (AMD EPYC, Intel Xeon).", "r²SCAN relaxation in our DFT code, 128 runs (166 atoms): 128 to 1,450 s each on 16 vCPUs (AMD EPYC, Intel Xeon).", "HSE06 single point in our DFT code, 4 runs (166 atoms): 413 to 630 s each on 16 vCPUs (AMD EPYC)."]}